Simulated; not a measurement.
{"material": "amorphous Y₀.₆Ga₀.₄O₁.₅ on Si", "family": "amorphous insulators on silicon, germanium and other cubic channels", "design": {"channel": "Si", "host": "Y", "guest": "Ga", "share": 0.4, "nitrogen": 0}, "what": "one periodic stack of amorphous Y₀.₆Ga₀.₄O₁.₅ and Si(001), with two interfaces", "formula": "Ga19Y29O88Si88", "method": "A stack is periodic, with two abrupt interfaces on Si(001), and has no native oxide, interlayer, hydrogen or fixed charge. The insulator has just enough extra anions to take the electrons of the faces' cut bonds. The insulator was melted and quenched between the faces by the learned potential PET-MAD, with every mass set to 25 u, under restraints that keep the channel whole, its back bonds free of anions, the anions apart and the film unpolarised. Then r²SCAN relaxed it for up to about eight steps at one k-point, with the channel's inner planes held, and lined up the two sides by the potentials at their atoms. The insulator's edges are medians over 6 cells of the glass alone, which PET-MAD quenched and r²SCAN relaxed. They are from PBE0 with 1/ε∞ of exact exchange, in one snapshot of PET-MAD's zero-point and 300 K vibrations. The channel's edges are HSE06's at r²SCAN's lattice, with the valence edge raised as spin–orbit coupling raises r²SCAN's. The code is our DFT code, but for the channel's lattice and spin–orbit shift and the glass's ε∞, which are VASP's.", "check_against_measurements": {"summary": "This method failed its check, against internal photoemission from one group on 12 channels and photoemission from seven groups on silicon. Between channels, a change in the insulator's conduction edge over the channel's valence edge was 0.68 eV off (root mean square), where 0.5 was allowed and predicting no change gives 0.70. A change of insulator was 0.69 eV off for electrons, against 0.64, and 0.87 for holes, against 0.92. Without silica, both were about twice as far off as predicting no change. Against internal photoemission, the conduction edges of insulators other than silica lay 0.5 eV too low on silicon, on average, and 0.5 eV too high on germanium. Barriers for holes were 0.7 eV too high on average, and Al₂O₃'s and HfO₂'s on silicon 0.9 to 2.3 eV too high. Nine of the alloy channels weren't compared, SiGe among them. The channel's gap, which the barrier for electrons subtracts, is unchecked, as are the density, the permittivity and the bonds.", "properties": {}}, "caveats": ["The potential feels no long-range field, and it sets where the ions near the interface end up, and so the interface's dipole. Melting eight pairs again in r²SCAN moved their mean barriers by up to 0.7 eV, and the standard errors leave that out.", "A stack has a gap if r²SCAN gives it over 0.3 eV at its one k-point. The others are averaged in, and the mean is unsound if they are the majority.", "By our own rule, a cell is partly crystallised if its cations' strongest Bragg peak is over half a perfect crystal's. Glassy ones have 0.15 to 0.4 of it, and some lie between.", "The hybrid's gaps of these glasses can miss those of real films by about 2 eV either way. Silica's is 9.9 eV against a measured 8.9 (Afanas'ev and Stesmans, 2000)."], "against_photoemission": "This very pair wasn't compared. In the check's Y₂O₃ on Si, the insulator's conduction edge over the channel's valence edge is 0.13 eV below the median of 2 series of measurements (whose values span 0.4 eV), and the barrier for holes is 0.14 eV below the median of 2 series of measurements (whose values span 0.8 eV). This design may miss by another amount.", "this_stack": {"electron_barrier_ev": 0.851, "hole_barrier_ev": 3.513, "r2scan_gap_at_one_k_point_ev": 1.099}, "mean_of_all_stacks": {"electron_barrier_ev": 1.019, "hole_barrier_ev": 3.346, "percent_with_a_gap": 100.0}, "partly_crystallised": false, "strongest_bragg_peak_of_the_cations": 0.218, "mean_atom_of_the_channel_faces": {"bonds_to_insulator_anions": 2.0, "bonds_to_insulator_cations": 0.0, "bonds_along_the_face": 0.0, "share_with_under_four_bonds": 0.0}, "largest_force_left_ev_angstrom": 0.081, "quench_ps": 13.8, "structure_from_learned_potential": {"lattice_angstrom": [[10.88, 0.0, 0.0], [0.0, 10.88, 0.0], [0.0, 0.0, 32.823]], "sites_fractional": [["Si", 0.0195, 0.0187, 0.4121], ["Si", 0.2281, 0.2245, 0.4166], ["Si", 0.9924, 0.4631, 0.4256], ["Si", 0.2721, 0.7666, 0.4115], ["Si", 0.4781, 0.9708, 0.4164], ["Si", 0.7759, 0.2649, 0.4146], ["Si", 0.5223, 0.517, 0.4109], ["Si", 0.7192, 0.7338, 0.4213], ["Si", 0.1265, 0.3731, 0.3758], ["Si", 0.3768, 0.1218, 0.3751], ["Si", 0.1288, 0.8761, 0.3723], ["Si", 0.3805, 0.6269, 0.3708], ["Si", 0.6356, 0.3755, 0.3724], ["Si", 0.8778, 0.1257, 0.3715], ["Si", 0.6225, 0.869, 0.3739], ["Si", 0.8805, 0.6237, 0.3836], ["Si", 0.003, 0.2526, 0.3313], ["Si", 0.2517, 0.0022, 0.3312], ["Si", 0.9972, 0.7467, 0.3349], ["Si", 0.2496, 0.4988, 0.3328], ["Si", 0.5015, 0.2504, 0.3329], ["Si", 0.7483, 0.9982, 0.3326], ["Si", 0.5018, 0.7511, 0.3298], ["Si", 0.7593, 0.5068, 0.3336], ["Si", 0.125, 0.125, 0.29], ["Si", 0.375, 0.375, 0.29], ["Si", 0.125, 0.625, 0.29], ["Si", 0.375, 0.875, 0.29], ["Si", 0.625, 0.125, 0.29], ["Si", 0.875, 0.375, 0.29], ["Si", 0.625, 0.625, 0.29], ["Si", 0.875, 0.875, 0.29], ["Si", 0.0, 0.0, 0.2486], ["Si", 0.25, 0.25, 0.2486], ["Si", 0.0, 0.5, 0.2486], ["Si", 0.25, 0.75, 0.2486], ["Si", 0.5, 0.0, 0.2486], ["Si", 0.75, 0.25, 0.2486], ["Si", 0.5, 0.5, 0.2486], ["Si", 0.75, 0.75, 0.2486], ["Si", 0.125, 0.375, 0.2072], ["Si", 0.375, 0.125, 0.2072], ["Si", 0.125, 0.875, 0.2072], ["Si", 0.375, 0.625, 0.2072], ["Si", 0.625, 0.375, 0.2072], ["Si", 0.875, 0.125, 0.2072], ["Si", 0.625, 0.875, 0.2072], ["Si", 0.875, 0.625, 0.2072], ["Si", 0.0, 0.25, 0.1657], ["Si", 0.25, 0.0, 0.1657], ["Si", 0.0, 0.75, 0.1657], ["Si", 0.25, 0.5, 0.1657], ["Si", 0.5, 0.25, 0.1657], ["Si", 0.75, 0.0, 0.1657], ["Si", 0.5, 0.75, 0.1657], ["Si", 0.75, 0.5, 0.1657], ["Si", 0.125, 0.125, 0.1243], ["Si", 0.375, 0.375, 0.1243], ["Si", 0.125, 0.625, 0.1243], ["Si", 0.375, 0.875, 0.1243], ["Si", 0.625, 0.125, 0.1243], ["Si", 0.875, 0.375, 0.1243], ["Si", 0.625, 0.625, 0.1243], ["Si", 0.875, 0.875, 0.1243], ["Si", 0.995, 0.0028, 0.0818], ["Si", 0.2531, 0.2508, 0.0807], ["Si", 0.0042, 0.4937, 0.0837], ["Si", 0.2522, 0.7523, 0.084], ["Si", 0.4936, 0.0049, 0.0817], ["Si", 0.7528, 0.2496, 0.0812], ["Si", 0.5023, 0.4946, 0.0826], ["Si", 0.7469, 0.7568, 0.0846], ["Si", 0.1286, 0.376, 0.0386], ["Si", 0.3793, 0.1321, 0.0356], ["Si", 0.1266, 0.8773, 0.0435], ["Si", 0.3767, 0.6246, 0.044], ["Si", 0.6279, 0.3723, 0.0388], ["Si", 0.875, 0.1285, 0.0365], ["Si", 0.6206, 0.8792, 0.0422], ["Si", 0.8807, 0.6313, 0.0488], ["Si", 0.0292, 0.2317, 0.9953], ["Si", 0.23, 0.0144, 1.0], ["Si", 0.0209, 0.7275, 0.0055], ["Si", 0.235, 0.5279, 0.0005], ["Si", 0.527, 0.2372, 0.9905], ["Si", 0.7235, 0.0164, 0.9992], ["Si", 0.5229, 0.7254, 0.0033], ["Si", 0.7493, 0.5251, 0.0076], ["O", 0.8312, 0.4838, 0.838], ["Ga", 0.712, 0.9242, 0.6589], ["O", 0.889, 0.9825, 0.5305], ["Ga", 0.0569, 0.1901, 0.9031], ["O", 0.1386, 0.1013, 0.797], ["O", 0.8317, 0.4821, 0.6268], ["O", 0.9577, 0.9681, 0.4542], ["Ga", 0.5009, 0.7401, 0.6789], ["Y", 0.3209, 0.0569, 0.5541], ["Ga", 0.6308, 0.8727, 0.8385], ["O", 0.6431, 0.346, 0.6704], ["Y", 0.4945, 0.5195, 0.937], ["O", 0.1686, 0.2561, 0.7213], ["Y", 0.8566, 0.1286, 0.5728], ["O", 0.591, 0.3578, 0.5127], ["Y", 0.2877, 0.9953, 0.8354], ["Ga", 0.357, 0.6808, 0.5731], ["Y", 0.8454, 0.4067, 0.9101], ["Y", 0.2874, 0.5123, 0.7915], ["O", 0.9986, 0.1861, 0.6309], ["O", 0.9163, 0.1619, 0.7163], ["Y", 0.832, 0.2838, 0.661], ["O", 0.4284, 0.0669, 0.8789], ["O", 0.6912, 0.0355, 0.8386], ["Ga", 0.1409, 0.8078, 0.5775], ["Ga", 0.0104, 0.2998, 0.7328], ["Y", 0.122, 0.2894, 0.5157], ["O", 0.2289, 0.2284, 0.5803], ["O", 0.9283, 0.8145, 0.7784], ["O", 0.3096, 0.4907, 0.9608], ["Y", 0.8888, 0.5967, 0.679], ["O", 0.5321, 0.0287, 0.458], ["O", 0.0669, 0.9595, 0.7266], ["O", 0.838, 0.8385, 0.6879], ["Ga", 0.1634, 0.214, 0.6323], ["O", 0.7083, 0.7307, 0.8174], ["O", 0.0037, 0.2811, 0.9486], ["O", 0.0956, 0.7994, 0.5242], ["O", 0.1157, 0.6347, 0.8003], ["O", 0.2185, 0.0794, 0.6661], ["O", 0.3725, 0.8687, 0.4283], ["Y", 0.2443, 0.6053, 0.6594], ["Y", 0.575, 0.4427, 0.7274], ["Ga", 0.1472, 0.2523, 0.8249], ["O", 0.1255, 0.1172, 0.9861], ["O", 0.5926, 0.3077, 0.8429], ["Y", 0.4931, 0.2433, 0.4682], ["Ga", 0.8192, 0.4221, 0.5716], ["O", 0.0622, 0.4716, 0.4701], ["Y", 0.9253, 0.6738, 0.8267], ["O", 0.4047, 0.0496, 0.616], ["O", 0.0443, 0.353, 0.7857], ["O", 0.6413, 0.6277, 0.9904], ["O", 0.4733, 0.7409, 0.9567], ["O", 0.8457, 0.2001, 0.8071], ["Ga", 0.0343, 0.9517, 0.5054], ["O", 0.2432, 0.8651, 0.8806], ["O", 0.7639, 0.2409, 0.9092], ["O", 0.977, 0.0412, 0.9019], ["O", 0.209, 0.6928, 0.4476], ["O", 0.5337, 0.7868, 0.7324], ["Y", 0.736, 0.7748, 0.7485], ["Y", 0.7678, 0.0549, 0.9011], ["Ga", 0.2943, 0.9364, 0.6365], ["O", 0.2376, 0.435, 0.5391], ["Y", 0.5015, 0.1942, 0.6525], ["O", 0.0123, 0.3156, 0.8656], ["O", 0.1202, 0.9134, 0.6194], ["O", 0.4017, 0.5473, 0.604], ["O", 0.0763, 0.671, 0.6886], ["O", 0.8313, 0.4949, 0.9685], ["O", 0.8787, 0.3634, 0.4324], ["O", 0.2653, 0.9416, 0.9585], ["O", 0.4691, 0.4498, 0.4511], ["O", 0.4682, 0.8685, 0.8219], ["Ga", 0.9107, 0.3474, 0.8201], ["O", 0.6841, 0.1067, 0.5386], ["O", 0.7239, 0.979, 0.7578], ["Y", 0.5715, 0.5487, 0.5042], ["O", 0.2666, 0.8763, 0.7708], ["O", 0.6329, 0.8606, 0.8954], ["O", 0.6116, 0.7993, 0.6429], ["O", 0.7344, 0.8078, 0.4632], ["O", 0.5012, 0.5702, 0.6778], ["Ga", 0.5886, 0.2414, 0.5538], ["O", 0.4816, 0.32, 0.5972], ["Y", 0.2366, 0.0686, 0.7351], ["O", 0.4891, 0.5209, 0.7841], ["Y", 0.6096, 0.5177, 0.8389], ["O", 0.6185, 0.0569, 0.6821], ["O", 0.3956, 0.6406, 0.5211], ["O", 0.4271, 0.2887, 0.7052], ["Y", 0.1884, 0.6074, 0.5037], ["O", 0.9394, 0.3237, 0.5482], ["O", 0.3368, 0.7935, 0.6661], ["Ga", 0.2808, 0.3624, 0.7011], ["O", 0.6842, 0.5637, 0.904], ["O", 0.2373, 0.3746, 0.6443], ["O", 0.6206, 0.1185, 0.9818], ["O", 0.7434, 0.5852, 0.7245], ["O", 0.7663, 0.9417, 0.9591], ["O", 0.4456, 0.4852, 0.8771], ["Y", 0.4176, 0.2739, 0.8756], ["O", 0.1395, 0.0761, 0.5209], ["Ga", 0.4353, 0.8715, 0.7667], ["Y", 0.9892, 0.996, 0.666], ["Y", 0.0734, 0.8719, 0.9162], ["O", 0.186, 0.6503, 0.5907], ["O", 0.4444, 0.1743, 0.5275], ["O", 0.7093, 0.193, 0.4514], ["Y", 0.419, 0.8983, 0.9145], ["O", 0.4413, 0.0377, 0.7514], ["O", 0.924, 0.7637, 0.8847], ["O", 0.1176, 0.1254, 0.4267], ["O", 0.1257, 0.6284, 0.9901], ["O", 0.724, 0.2855, 0.5935], ["Y", 0.7384, 0.0058, 0.4831], ["O", 0.3185, 0.8497, 0.5765], ["O", 0.8142, 0.031, 0.6309], ["Y", 0.7677, 0.7377, 0.9284], ["O", 0.9586, 0.7803, 0.9645], ["O", 0.6293, 0.2348, 0.76], ["O", 0.6215, 0.6168, 0.4344], ["Y", 0.9163, 0.032, 0.77], ["O", 0.9411, 0.4112, 0.699], ["O", 0.4921, 0.3055, 0.9478], ["O", 0.2678, 0.5153, 0.7236], ["O", 0.2048, 0.1723, 0.876], ["O", 0.6933, 0.533, 0.5592], ["Ga", 0.3222, 0.3867, 0.5856], ["Y", 0.1058, 0.767, 0.7482], ["Ga", 0.6743, 0.1921, 0.813], ["O", 0.2931, 0.3346, 0.8206], ["Y", 0.6, 0.4849, 0.6215], ["Ga", 0.6032, 0.0822, 0.7376], ["O", 0.2772, 0.2637, 0.4615]]}, "structure_after_r2scan": {"lattice_angstrom": [[10.88, 0.0, 0.0], [0.0, 10.88, 0.0], [0.0, 0.0, 32.823]], "sites_fractional": [["Si", 0.017, 0.0189, 0.4105], ["Si", 0.2254, 0.2237, 0.4153], ["Si", 0.9889, 0.4615, 0.4235], ["Si", 0.2707, 0.7663, 0.4104], ["Si", 0.475, 0.97, 0.415], ["Si", 0.7732, 0.264, 0.4133], ["Si", 0.5216, 0.5161, 0.4097], ["Si", 0.717, 0.733, 0.4201], ["Si", 0.125, 0.3728, 0.375], ["Si", 0.3753, 0.1218, 0.3745], ["Si", 0.1269, 0.8752, 0.3718], ["Si", 0.3791, 0.6258, 0.3706], ["Si", 0.6343, 0.3754, 0.3715], ["Si", 0.8749, 0.1249, 0.3706], ["Si", 0.6205, 0.8679, 0.3733], ["Si", 0.8793, 0.6236, 0.3838], ["Si", 0.0019, 0.2516, 0.3308], ["Si", 0.2503, 0.0011, 0.3308], ["Si", 0.9962, 0.7457, 0.3343], ["Si", 0.2488, 0.4982, 0.3322], ["Si", 0.5006, 0.2497, 0.3325], ["Si", 0.7467, 0.9967, 0.332], ["Si", 0.5004, 0.7498, 0.3294], ["Si", 0.7592, 0.5071, 0.3332], ["Si", 0.125, 0.125, 0.29], ["Si", 0.375, 0.375, 0.29], ["Si", 0.125, 0.625, 0.29], ["Si", 0.375, 0.875, 0.29], ["Si", 0.625, 0.125, 0.29], ["Si", 0.875, 0.375, 0.29], ["Si", 0.625, 0.625, 0.29], ["Si", 0.875, 0.875, 0.29], ["Si", 0.0, 0.0, 0.2486], ["Si", 0.25, 0.25, 0.2486], ["Si", 0.0, 0.5, 0.2486], ["Si", 0.25, 0.75, 0.2486], ["Si", 0.5, 0.0, 0.2486], ["Si", 0.75, 0.25, 0.2486], ["Si", 0.5, 0.5, 0.2486], ["Si", 0.75, 0.75, 0.2486], ["Si", 0.125, 0.375, 0.2072], ["Si", 0.375, 0.125, 0.2072], ["Si", 0.125, 0.875, 0.2072], ["Si", 0.375, 0.625, 0.2072], ["Si", 0.625, 0.375, 0.2072], ["Si", 0.875, 0.125, 0.2072], ["Si", 0.625, 0.875, 0.2072], ["Si", 0.875, 0.625, 0.2072], ["Si", 0.0, 0.25, 0.1657], ["Si", 0.25, 0.0, 0.1657], ["Si", 0.0, 0.75, 0.1657], ["Si", 0.25, 0.5, 0.1657], ["Si", 0.5, 0.25, 0.1657], ["Si", 0.75, 0.0, 0.1657], ["Si", 0.5, 0.75, 0.1657], ["Si", 0.75, 0.5, 0.1657], ["Si", 0.125, 0.125, 0.1243], ["Si", 0.375, 0.375, 0.1243], ["Si", 0.125, 0.625, 0.1243], ["Si", 0.375, 0.875, 0.1243], ["Si", 0.625, 0.125, 0.1243], ["Si", 0.875, 0.375, 0.1243], ["Si", 0.625, 0.625, 0.1243], ["Si", 0.875, 0.875, 0.1243], ["Si", 0.995, 0.0024, 0.0818], ["Si", 0.2521, 0.251, 0.0805], ["Si", 0.004, 0.4937, 0.0837], ["Si", 0.2516, 0.7524, 0.0836], ["Si", 0.4938, 0.0043, 0.0817], ["Si", 0.7525, 0.249, 0.081], ["Si", 0.5017, 0.4945, 0.0825], ["Si", 0.7472, 0.7559, 0.0845], ["Si", 0.1266, 0.3755, 0.038], ["Si", 0.3778, 0.1304, 0.0355], ["Si", 0.124, 0.8762, 0.0429], ["Si", 0.3756, 0.6232, 0.0436], ["Si", 0.6267, 0.3714, 0.0383], ["Si", 0.8736, 0.1263, 0.0361], ["Si", 0.6201, 0.8778, 0.0419], ["Si", 0.8798, 0.6302, 0.0484], ["Si", 0.0263, 0.2302, 0.995], ["Si", 0.2266, 0.0144, 0.9999], ["Si", 0.0192, 0.7255, 0.0048], ["Si", 0.2338, 0.5269, 0.9998], ["Si", 0.5261, 0.2338, 0.9908], ["Si", 0.7222, 0.014, 0.9987], ["Si", 0.5217, 0.7244, 0.0029], ["Si", 0.7484, 0.5241, 0.0071], ["O", 0.8234, 0.4802, 0.8366], ["Ga", 0.7046, 0.9198, 0.657], ["O", 0.8816, 0.9829, 0.529], ["Ga", 0.0496, 0.1862, 0.9031], ["O", 0.1344, 0.1, 0.7963], ["O", 0.8229, 0.4804, 0.6259], ["O", 0.9534, 0.9685, 0.4525], ["Ga", 0.4905, 0.7386, 0.6775], ["Y", 0.3122, 0.055, 0.5527], ["Ga", 0.6225, 0.8705, 0.8381], ["O", 0.634, 0.3461, 0.6694], ["Y", 0.4914, 0.5152, 0.9383], ["O", 0.1597, 0.2539, 0.7203], ["Y", 0.8489, 0.1261, 0.5716], ["O", 0.5823, 0.3558, 0.5121], ["Y", 0.2818, 0.9928, 0.8353], ["Ga", 0.3467, 0.6779, 0.5721], ["Y", 0.8404, 0.4055, 0.9093], ["Y", 0.2766, 0.5103, 0.7908], ["O", 0.9877, 0.1852, 0.6298], ["O", 0.9078, 0.1611, 0.7151], ["Y", 0.8233, 0.2848, 0.6603], ["O", 0.4224, 0.064, 0.8782], ["O", 0.6854, 0.0323, 0.8375], ["Ga", 0.1325, 0.8071, 0.5761], ["Ga", 0.0019, 0.2987, 0.732], ["Y", 0.1144, 0.2888, 0.5139], ["O", 0.2201, 0.2268, 0.5796], ["O", 0.918, 0.811, 0.7768], ["O", 0.3042, 0.4891, 0.9591], ["Y", 0.8793, 0.5957, 0.6779], ["O", 0.5286, 0.0292, 0.4566], ["O", 0.0571, 0.9576, 0.7258], ["O", 0.8281, 0.8337, 0.6868], ["Ga", 0.1526, 0.2134, 0.6311], ["O", 0.6996, 0.7294, 0.8162], ["O", 0.9976, 0.2794, 0.9481], ["O", 0.0876, 0.7992, 0.5228], ["O", 0.1051, 0.6332, 0.7985], ["O", 0.2055, 0.0773, 0.6651], ["O", 0.3695, 0.8688, 0.428], ["Y", 0.2343, 0.6029, 0.658], ["Y", 0.5635, 0.442, 0.7263], ["Ga", 0.1398, 0.2498, 0.825], ["O", 0.1238, 0.1174, 0.9842], ["O", 0.5814, 0.3029, 0.8414], ["Y", 0.4869, 0.2416, 0.4668], ["Ga", 0.8106, 0.4189, 0.5707], ["O", 0.0567, 0.4709, 0.4685], ["Y", 0.9147, 0.6721, 0.8259], ["O", 0.394, 0.0485, 0.6154], ["O", 0.0366, 0.3498, 0.785], ["O", 0.64, 0.6269, 0.9896], ["O", 0.4721, 0.7392, 0.956], ["O", 0.8365, 0.1977, 0.8051], ["Ga", 0.0267, 0.9515, 0.5039], ["O", 0.2373, 0.8629, 0.8802], ["O", 0.7566, 0.2409, 0.9065], ["O", 0.968, 0.0382, 0.9008], ["O", 0.2059, 0.694, 0.4468], ["O", 0.524, 0.7841, 0.7308], ["Y", 0.7257, 0.7719, 0.7476], ["Y", 0.7581, 0.0536, 0.9009], ["Ga", 0.2837, 0.9349, 0.6354], ["O", 0.229, 0.4332, 0.5381], ["Y", 0.4939, 0.1923, 0.6512], ["O", 0.005, 0.3097, 0.8644], ["O", 0.1104, 0.9119, 0.618], ["O", 0.3914, 0.5448, 0.6031], ["O", 0.0672, 0.6688, 0.687], ["O", 0.8266, 0.4966, 0.9666], ["O", 0.8767, 0.3611, 0.4312], ["O", 0.2617, 0.9414, 0.9583], ["O", 0.4664, 0.4484, 0.4498], ["O", 0.4611, 0.8697, 0.82], ["Ga", 0.9029, 0.3432, 0.8194], ["O", 0.6759, 0.105, 0.5377], ["O", 0.7147, 0.9761, 0.7558], ["Y", 0.5636, 0.5469, 0.5032], ["O", 0.2577, 0.8731, 0.769], ["O", 0.6265, 0.8584, 0.8947], ["O", 0.6015, 0.7966, 0.6414], ["O", 0.7311, 0.8086, 0.4618], ["O", 0.4906, 0.5689, 0.6765], ["Ga", 0.5797, 0.2389, 0.5527], ["O", 0.4728, 0.3184, 0.5962], ["Y", 0.2268, 0.0661, 0.7342], ["O", 0.4786, 0.5177, 0.7836], ["Y", 0.6003, 0.5114, 0.839], ["O", 0.6143, 0.0564, 0.6798], ["O", 0.3882, 0.6393, 0.5204], ["O", 0.4177, 0.2882, 0.703], ["Y", 0.18, 0.6068, 0.5018], ["O", 0.9308, 0.3217, 0.5471], ["O", 0.3261, 0.7915, 0.6649], ["Ga", 0.2707, 0.3607, 0.6998], ["O", 0.6786, 0.5615, 0.9027], ["O", 0.226, 0.3745, 0.6431], ["O", 0.6206, 0.1166, 0.98], ["O", 0.7333, 0.5824, 0.7235], ["O", 0.7634, 0.939, 0.9581], ["O", 0.4419, 0.4797, 0.8782], ["Y", 0.4096, 0.2716, 0.8765], ["O", 0.1315, 0.0761, 0.52], ["Ga", 0.4264, 0.8701, 0.7651], ["Y", 0.9807, 0.9947, 0.6649], ["Y", 0.0656, 0.8694, 0.9158], ["O", 0.1758, 0.6488, 0.5893], ["O", 0.4353, 0.1722, 0.5265], ["O", 0.7058, 0.1933, 0.4503], ["Y", 0.4118, 0.8967, 0.9152], ["O", 0.4325, 0.0349, 0.748], ["O", 0.9173, 0.7613, 0.8836], ["O", 0.1144, 0.1253, 0.4257], ["O", 0.1257, 0.6287, 0.9891], ["O", 0.7157, 0.2824, 0.593], ["Y", 0.7317, 0.0056, 0.4815], ["O", 0.3098, 0.8474, 0.5757], ["O", 0.809, 0.0215, 0.6283], ["Y", 0.762, 0.7344, 0.9287], ["O", 0.9545, 0.7741, 0.9633], ["O", 0.6195, 0.2312, 0.7587], ["O", 0.6196, 0.6159, 0.4335], ["Y", 0.9055, 0.0296, 0.7685], ["O", 0.9328, 0.4106, 0.6983], ["O", 0.4879, 0.3008, 0.948], ["O", 0.2589, 0.5135, 0.7224], ["O", 0.1972, 0.1682, 0.8757], ["O", 0.6845, 0.53, 0.5587], ["Ga", 0.3131, 0.3839, 0.5844], ["Y", 0.0959, 0.7646, 0.7468], ["Ga", 0.6652, 0.1881, 0.8119], ["O", 0.284, 0.3349, 0.8212], ["Y", 0.5905, 0.483, 0.6204], ["Ga", 0.5953, 0.0797, 0.7355], ["O", 0.2722, 0.2636, 0.4605]]}, "definitions": "The barrier for holes is the channel's valence edge less the insulator's, and that for electrons is the insulator's conduction edge less the channel's. By our own rule, the glass's valence edge passes over one filled level for every 20 anions, which in oxides usually puts it 0.2 to 0.7 eV under the highest, and with nitrogen can put it further. Its conduction edge passes over up to as many empty levels that are spread over fewer than ten atoms.", "run_times": ["r²SCAN and HSE06 on the channel's crystal in our DFT code (8 atoms): 26 s on 16 vCPUs (Intel Xeon).", "melt, quench and vibrations of the glass with PET-MAD, 6 runs (105 atoms): 2,072 to 2,583 s each on 4 vCPUs (AMD EPYC).", "r²SCAN relaxation of the glass in our DFT code, 6 runs (105 atoms): 153 to 570 s each on 16 vCPUs (AMD EPYC, Intel Xeon).", "levels of the glass in our DFT code, once with HSE06 and twice with dielectric-dependent PBE0, 6 runs (105 atoms): 259 to 563 s each on 16 vCPUs (AMD EPYC, Intel Xeon).", "melt and quench of the insulator on the channel with PET-MAD, 10 runs (224 atoms): 663 to 2,727 s each on 16 vCPUs (AMD EPYC, Intel Xeon).", "r²SCAN relaxation of the stack in our DFT code, 10 runs (224 atoms): 128 to 267 s each on 16 vCPUs (AMD EPYC, Intel Xeon)."]}